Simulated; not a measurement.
{"material": "amorphous Si₃₉N₃₆C₂₅ at 3.017 g/cm³", "nominal_atomic_percent": {"C": 25.0, "N": 36.0, "Si": 39.0}, "how_its_cells_were_made": "Learned potentials (NEPs) cooled 6 melts of about 100 atoms (starting temperature 4200 to 5200 K) at 10 to 42 K/ps, at the stated density. Of several coolings of each, the amorphous one of lowest energy was annealed by the learned potential PET-MAD. The amorphous ones were 6 from NEP89. VASP, in r²SCAN+rVV10 without spin, then relaxed each glass's atoms at 0 K. Springs hindered gas molecules from forming while it was hot. The density is an input. So fast a quench leaves far more dangling bonds than a real film has, and the composition may really crystallise or unmix.", "cell": "Number 4 of 6. One cell's values scatter about the glass's.", "atoms_in_the_cell": {"C": 25, "N": 36, "Si": 39}, "structure": {"method": "A learned potential's quench, last relaxed in r²SCAN+rVV10 by our DFT code.", "cubic_cell_side_angstrom": 10.15, "positions_angstrom": {"C": [[3.62, 5.83, 9.36], [5.7, 5.25, 8.49], [0.6, 2.14, 3.73], [0.46, 1.62, 9.44], [5.8, 4.49, 7.37], [8.24, 0.24, 0.34], [6.3, 8.46, 6.03], [5.34, 3.05, 7.36], [9.32, 5.01, 6.59], [4.92, 8.48, 6.5], [7.5, 2.97, 9.74], [5.03, 7.05, 2.66], [3.81, 6.44, 2.72], [4.1, 7.36, 6.31], [1.24, 3.14, 3.46], [5.47, 8.28, 0.29], [9.65, 9.74, 0.53], [9.31, 3.98, 7.58], [3.85, 5.05, 3.13], [0.01, 0.35, 1.74], [6.41, 8.21, 9.46], [4.74, 4.94, 9.6], [7.09, 7.5, 6.64], [4.78, 4.03, 0.47], [0.54, 0.01, 9.53]], "N": [[9.39, 4.2, 0.66], [5.23, 1.08, 4.9], [8.7, 9.71, 7.64], [3.28, 8.82, 8.68], [6.72, 9.49, 2.99], [6.64, 3.57, 4.96], [5.96, 0.47, 8.35], [3.24, 1.04, 7.19], [9.76, 7.14, 5.2], [1.36, 9.08, 6.79], [7.53, 0.99, 5.62], [9.53, 9.9, 4.66], [4.0, 9.81, 2.47], [6.93, 4.18, 2.27], [1.62, 5.41, 4.84], [2.49, 8.08, 0.77], [2.0, 3.57, 0.94], [1.46, 0.49, 1.74], [3.47, 3.24, 5.38], [1.68, 6.45, 7.29], [4.31, 6.07, 5.71], [2.51, 0.59, 4.6], [8.25, 6.19, 9.08], [3.73, 2.31, 2.67], [9.54, 8.21, 0.62], [0.96, 5.87, 2.18], [1.55, 8.39, 3.39], [9.11, 4.48, 3.47], [3.27, 1.01, 0.14], [5.9, 1.52, 1.33], [0.81, 5.82, 9.56], [7.01, 6.03, 4.58], [8.05, 1.78, 3.02], [7.85, 6.5, 1.99], [0.41, 1.44, 6.55], [2.11, 3.62, 7.85]], "Si": [[2.56, 7.88, 7.21], [6.47, 9.99, 4.76], [8.51, 4.93, 1.93], [9.0, 1.95, 0.22], [3.26, 4.91, 4.83], [3.5, 2.78, 7.09], [8.3, 6.41, 5.75], [0.54, 2.69, 7.8], [8.88, 7.82, 2.14], [6.27, 3.17, 0.91], [5.95, 5.13, 5.61], [0.67, 4.81, 3.57], [3.53, 3.84, 1.86], [0.61, 5.97, 6.05], [5.32, 8.75, 2.14], [10.08, 8.37, 4.09], [0.86, 4.84, 0.78], [0.1, 9.06, 8.08], [6.59, 2.14, 8.33], [9.05, 0.51, 6.21], [6.75, 6.79, 8.36], [2.14, 7.21, 2.24], [2.28, 9.64, 0.0], [7.73, 3.38, 3.66], [4.26, 1.11, 1.56], [8.48, 4.44, 9.15], [2.12, 5.31, 8.49], [3.8, 7.52, 9.9], [6.46, 5.95, 2.97], [7.23, 0.65, 1.93], [1.86, 0.49, 6.21], [9.76, 7.1, 9.35], [4.41, 9.94, 7.72], [7.39, 9.73, 8.92], [6.25, 2.17, 5.83], [3.75, 1.84, 4.35], [2.37, 9.89, 3.12], [9.53, 0.92, 3.35], [1.81, 1.91, 0.56]]}}, "density": {"method": "It's an input.", "g_per_cm3": 3.02}, "pressure": {"method": "The static pressure at that density, in r²SCAN+rVV10 by our DFT code.", "known_error": "It was within 1.5 GPa of VASP's in 19 films. It depends on the quench, and isn't a prediction of a deposited film's stress.", "gpa": -1.4}, "thermal_conductivity": {"method": "Calculated by the harmonic theory of Allen and Feldman, in r²SCAN+rVV10 without spin, by our plane-wave PAW DFT code. That relaxed the cell's atoms again at its volume, to 0.003 eV/Å, and found its force constants by perturbation theory, at 500 eV and the k-point (¼, ¼, ¼). They were interpolated to 4×4×4 wavevectors, with the long-ranged forces of the Born charges. A mode's diffusivity sums its couplings to the others by the heat flux, and we gave that sum's delta function a Gaussian's standard deviation of 1.9 meV, which is four spacings of the lower half of the modes. The modes have Bose–Einstein statistics, and the structure is frozen at every temperature. Anharmonicity, the long free paths of sound waves, any electrons' heat and a film's interfaces are left out.", "known_error": "It failed its check, and can read far too low. For 17 films of silicon nitride, silicon and carbon at room temperature, it gave a median 0.7 of the measured value, and 0.4 to 1.0 for eight in ten. It told them apart no better than one constant does. Hydrogenated silicon came out at a third of the measured value, and a bulk diamond-like carbon at under a tenth. Three carbon films read 0.8 to 1.5 at room temperature, and 0.4 to 0.9 at 100 K.", "cautions": ["Some of these results are doubtful; see the notes after them."], "at_300_k_w_per_m_k": 1.46, "along_x_y_and_z_at_300_k_w_per_m_k": [1.59, 1.56, 1.25], "by_temperature_w_per_m_k": {"100 K": 0.517, "150 K": 0.862, "200 K": 1.13, "250 K": 1.32, "300 K": 1.46, "400 K": 1.65, "500 K": 1.75, "600 K": 1.82}, "notes_on_the_results": {"cautions": ["In this cell, halving or doubling the Gaussian changes the value at 100 K by 20%."]}}, "dielectric_response": {"method": "Perturbation theory in r²SCAN+rVV10 by our DFT code, on a shifted 2×2×2 mesh, with the ions' part from the harmonic modes at Γ. One soft mode can dominate that part in a cell.", "known_error": "These weren't checked against measurements, and defect levels in a quenched cell's gap can inflate them. In 16 cells the electronic constant was a median 7% above that of a method in VASP, and the static one 11%.", "electronic_dielectric_constant": 6.77, "static_dielectric_constant": 14.6, "mean_born_charges_e": {"C": -1.14, "N": -2.85, "Si": 3.36}}, "run_times": ["r²SCAN+rVV10 relaxation, perturbation theory with a field and Allen–Feldman sums in our DFT code (100 atoms): 662 s on 16 vCPUs (AMD EPYC)."]}